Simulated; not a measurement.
{"formula": "Lu3BC3", "space_group": "Cmcm", "property": "relaxed structure and formation energy", "method": {"name": "r²SCAN", "program": "dft", "known_error": "On alloys and other crystals with few anions or none in our tests, it missed measured formation enthalpies by 0.05 eV per atom and volumes by 1.5% on average. Its competing phases and elements may have used any of our builds. Put on one zero, their energies agreed within 0.13 meV per atom in nine of ten, but about one magnetic run in fifty ended in another state."}, "notes": ["The hull is built from a list of measured and predicted phases of these elements, in the same method. Most of those were relaxed by a learned potential and then loosely by DFT, which in a few left the potential's cell as it was.", "The states at the Fermi level are averaged over about 0.1 eV.", "A label such as Lu1 counts that element's sites, in the structure's order.", "The formation energy is relative to hcp Lu (ferromagnetic in r²SCAN, unlike the real metal; the moments lower that metal by about 25 meV per Lu atom), α-rhombohedral B and graphite.", "Our list of phases has no other structure of this formula, so none was compared."], "values": {"formation_energy_eV_per_atom": -0.641, "energy_above_hull_meV_per_atom": 0, "cohesive_energy_eV_per_atom": 6.64, "band_gap_eV": 0.0, "states_at_fermi_level_per_eV_per_atom": 0.11, "unenhanced_sommerfeld_coefficient_mJ_per_K2_per_mol_of_atoms": 0.25, "density_g_per_cm3": 9.81, "volume_Å3_per_atom": 13.82, "magnetic_order": "none", "dimensions_of_bonding": 3, "is_polar": false, "nearest_neighbours_Å": {"B–C": 1.45, "Lu–C": 2.28}, "neighbours": {"Lu1": "6 C at 2.46 to 2.53 Å and 12 Lu at 3.36 to 3.51 Å [LuC₆ octahedron]", "Lu2": "5 C at 2.28 to 2.55 Å, 3 B (1 at 2.68 and 2 at 2.99 Å) and 9 Lu at 3.36 to 3.51 Å [1 more B at 3.30 Å]", "B": "2 C at 1.45 Å (180° apart) and 2 Lu at 2.68 Å", "C1": "6 Lu at 2.28 to 2.52 Å", "C2": "1 B at 1.45 Å and 5 Lu at 2.46 to 2.55 Å"}, "lowest_mixture_of_other_formulas": [{"formula": "Lu2BC2", "space_group": "I4/mmm", "share_of_atoms": 0.714, "formation_energy_eV_per_atom": -0.635, "structure_is_by_analogy": true}, {"formula": "Lu15C19", "space_group": "P4/mnc", "share_of_atoms": 0.157, "formation_energy_eV_per_atom": -0.511, "structure_is_from": "the Materials Project"}, {"formula": "Lu4C3", "space_group": "I-43d", "share_of_atoms": 0.129, "formation_energy_eV_per_atom": -0.502, "structure_is_by_analogy": true}], "energy_above_that_mixture_meV_per_atom": -43}, "structure": {"cell": {"a": 4.957, "b": 4.982, "c": 15.668}, "sites": [["Lu", "4c", 0, 0.0791, 0.25], ["Lu", "8f", 0, 0.4257, 0.6046], ["B", "4a", 0, 0, 0], ["C", "4c", 0, 0.5852, 0.25], ["C", "8f", 0, 0.0838, 0.0888]], "relaxed_in": "r²SCAN", "before_relaxation": {"source": "a calculated one from the Materials Project", "space_group": "Cmcm", "cell": {"a": 4.959, "b": 4.99, "c": 15.651}, "sites": [["Lu", "4c", 0, 0.0895, 0.25], ["Lu", "8f", 0, 0.4168, 0.6046], ["B", "4a", 0, 0, 0], ["C", "4c", 0, 0.5976, 0.25], ["C", "8f", 0, 0.0953, 0.0875]]}}, "notes_on_the_results": {"notes": ["DFT reaches this structure both by itself and after a learned potential has taken the relaxation's first steps. No distortion of lower symmetry was looked for, except any that an order of spins or orbitals brings, so the crystal may be unstable against one.", "Through its 6 C, Lu1 shares edges with 12 Lu, and corners with 4 Lu (Lu–C–Lu 179 to 180°). Through its 5 C, Lu2 shares edges with 8 Lu, and corners with 5 Lu (Lu–C–Lu 168 to 177°). That count leaves out B.", "The relaxed crystal is itself among the listed phases, one from the Materials Project, and the Materials Project or the COD lists a sample in its space group.", "No lower state came from starting with parallel spins.", "Its electrons could fill whole bands, but these overlap the next by at least 0.72 eV."]}, "run_times": {"relaxation_and_ground_state": ["r²SCAN single point, 3 runs (14 atoms): from 18 s (50 k-points, spin-polarised) to 18 s (196 k-points, light settings) on 4 vCPUs (AMD EPYC), summing to 54 s.", "r²SCAN single point, 3 runs (14 atoms): from 10 s to 13 s (both of those: 196 k-points, spin-polarised, light settings) on 16 vCPUs (AMD EPYC), summing to 35 s.", "r²SCAN relaxation (14 atoms, 256 k-points, 8 steps): 26 s on 16 vCPUs (AMD EPYC).", "r²SCAN relaxation (14 atoms, 72 k-points, 4 steps): 20 s on 4 vCPUs (AMD EPYC).", "r²SCAN single point with band energies (14 atoms, 256 k-points, bands at 218 k-points): 20 s on 16 vCPUs (AMD EPYC).", "Together these used 27 vCPU-minutes."]}}